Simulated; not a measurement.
{"formula": "NaLaGa4S8", "space_group": "Fddd", "property": "point defect", "of": {"defect": "Tb on Na's site"}, "method": {"name": "HSE06 supercell at one k-point, with the atoms held where r²SCAN left them after a search in PBEsol, and corrected for its size, with the 4f electrons of Tb held in the core, as many as Tb³⁺ has", "program": "VASP 6.6.1, with our DFT code for the band gap and the permittivities, and pydefect 0.10.1 for the correction", "known_error": "This sort of defect wasn't checked systematically, but donors' levels deeper than 0.1 eV were 0.3 eV from measured ones on average, and anion vacancies' 0.5 eV; any level at which the 4f shell of Tb gains or loses an electron is missing, and so is any charge that needs one."}, "notes": ["Charges from +2 to 0 were calculated, in a supercell of 56 atoms whose images lie 11.9 Å apart. There, at one mean-value k-point, away from Γ, VASP relaxed ten defect structures with PBEsol, and then, with r²SCAN, the best at each charge that the defect held. A relaxation stops, often at its first step in the second functional, once it is predicted to gain under 4 meV more in the first or 8 meV in the second, and that gain is counted. One that runs out of steps may have up to 50 meV left. The size correction (after Kumagai and Oba) uses a static permittivity of 9.1 to 11.0 by axis.", "Only the nearest neighbours are listed, so longer bonds may be left out.", "The remaining notes are on the crystal's structure and ground state.", "The gap in r²SCAN is typically 20 to 30% too narrow, by our tests."], "caution": "Some of these results are doubtful; see the notes after them.", "structure": {"origin_choice": 2, "cell": {"a": 12.205, "b": 20.365, "c": 20.518}, "sites": [["Na", "16g", 0.125, 0.125, 0.3719], ["La", "8a", 0.125, 0.125, 0.125], ["La", "8b", 0.125, 0.125, 0.625], ["Ga", "32h", 0.0855, 0.3047, 0.2501], ["Ga", "32h", 0.1244, 0.2612, 0.7522], ["S", "32h", 0.0034, 0.3438, 0.4974], ["S", "32h", 0.0022, 0.0016, 0.0838], ["S", "32h", 0.0042, 0.0019, 0.5834], ["S", "32h", 0.0149, 0.0802, 0.751]], "relaxed_in": "r²SCAN", "starting_structure": "a calculated one from the Materials Project"}, "values": {"host_band_gap_eV": 3.22, "stable_charges": null, "transition_levels": [{"charges": "+2/+1", "above_valence_band_eV": null, "below_conduction_band_eV": null}, {"charges": "+1/0", "above_valence_band_eV": null, "below_conduction_band_eV": null}]}, "ground_state": {"method": "r²SCAN", "program": "our DFT code", "energy_above_hull_meV_per_atom": 0, "magnetic_order": "none"}, "notes_on_the_results": {"notes": ["VASP then ran HSE06 on two of the defect's structures and on the perfect cell, with the atoms held. Those are the states that were stable in r²SCAN or might become so, and the hybrid hasn't tested any other charge. The valence-band top is the perfect cell's highest level, moved by r²SCAN's step from its k-point to the true top, and the gap of 3.2 eV is HSE06's by our DFT code.", "As the Fermi level rises through the gap, the defect's charge seems to go from +2 to +1, then 0. (+2/+1) isn't settled: at a charge of +1, the study in r²SCAN, with self-interaction taken out, traps its electron, and the hybrid binds it less than that study does, and by under 0.6 eV if at all, on a structure from that study. (+1/0) isn't settled: at a charge of +1, the study in r²SCAN, with self-interaction taken out, traps its electron, and the hybrid binds it less than that study does, and by under 0.6 eV if at all, on a structure from that study. It isn't known whether the defect can turn negative.", "Counting from the valence-band top, the study from r²SCAN's energies, in the same gap, has (+2/+1) at 2.82 eV; (+1/0) not settled. That study's energy at a charge of +1 isn't plain r²SCAN's, whose self-interaction tends to spread a carrier. The trapped electron's energy is taken from its orbital, as calculated in the same structure without that carrier. Not all of that study's levels are settled.", "At a charge of +2, it has 8 S at 2.95 to 3.02 Å, where Na had 8 S at 3.06 to 3.16 Å.", "With self-interaction taken out, the study in r²SCAN traps an electron 0.40 eV from the conduction-band bottom, at a charge of +1. Methods can differ by half an eV or more on such a carrier, even on one structure.", "The 4f electrons of Tb are held in the core, so any band edge, level or trapping that they would bring is left out. Much of the conduction-band bottom lies on La, whose 4f levels r²SCAN misplaces, so the defect's levels are less sure than usual.", "These further numbers aren't settled. A state at a charge of +1 isn't counted, since a carrier is bound less than in r²SCAN with its self-interaction taken out. If it is counted, then by HSE06's own states, at +2 and +1, (+2/+1) lies 0.06 eV below the conduction-band bottom.", "HSE06 often makes so wide a gap too narrow, by a few tenths of an eV or, in the widest, by over 2 eV, so levels may lie further from one edge or both than is given, and one just inside the true gap may be missed."]}, "run_times": {"this_property": ["Our DFT code, r²SCAN single point (56 atoms, 2×2×2 k-mesh): 27 s on 4 vCPUs (AMD EPYC).", "Our DFT code, HSE06 single point (56 atoms, 4 k-points): 2.7 min on 32 vCPUs (Intel Xeon).", "Our DFT code, r²SCAN single point with band energies (56 atoms, 3×3×3 k-mesh, bands at 4 k-points): 14 s on 16 vCPUs (AMD EPYC).", "Our DFT code, r²SCAN DFPT Γ-point phonons, permittivity and Born charges with their ground state (56 atoms, 16 k-points, further k-points of its own for the field's response): 8.1 min on 16 vCPUs (AMD EPYC).", "pydefect, finite-size charge corrections, 15 runs: 1 to 3 s each on 4 vCPUs (AMD EPYC), summing to 34 s.", "Its runs, timed or not, include those on the perfect crystal, and the semilocal search for the defect's structures."]}}